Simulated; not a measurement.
{"formula": "Y4N2Te3", "space_group": "Pnna", "property": "spin–orbit splittings at the band edges", "method": {"name": "r²SCAN with spin–orbit coupling", "program": "our DFT code", "known_error": "In our tests on 11 semiconductors with no atom heavier than tellurium, r²SCAN's split-off energies were typically 5% under the measured ones (in Carrier and Wei, arXiv:cond-mat/0403409), while its gaps are usually too narrow, and its spin splittings have had only one test against measurement (Sakano et al., arXiv:1205.3005)."}, "notes": ["The bands, and so the gap, were made self-consistent with spin–orbit coupling, with no atom moved.", "The crystal has an inversion, which with time reversal keeps every level twofold, so no band's spins are split.", "Coordinates of k are in the reciprocal axes of the conventional cell.", "The remaining notes are on the crystal's structure and ground state.", "The gap in r²SCAN+rVV10 is typically 20 to 30% too narrow, by our tests."], "values": {"r²SCAN_gap_without_the_coupling_eV": 1.86, "r²SCAN_gap_with_the_coupling_eV": 1.77, "valence_top_at": "Γ", "conduction_bottom_at": "near k = (0.29, 0.33, 0)", "valence_spin_splitting_meV": 0, "valence_spin_splitting_coefficient_α_eV_Å": 0, "conduction_spin_splitting_meV": 0, "conduction_spin_splitting_coefficient_α_eV_Å": 0}, "structure": {"cell": {"a": 7.246, "b": 11.605, "c": 11.001}, "sites": [["Y", "8e", 0.0238, 0.091, 0.1773], ["Y", "8e", 0.1648, 0.6531, 0.1182], ["N", "4c", 0.25, 0, 0.2746], ["N", "4d", 0.1556, 0.25, 0.25], ["Te", "4c", 0.25, 0, 0.6087], ["Te", "8e", 0.13, 0.1614, 0.9178]], "relaxed_in": "r²SCAN+rVV10", "starting_structure": "a guess, made by putting other elements into another crystal's structure, and relaxing or resizing it with learned potentials"}, "ground_state": {"method": "r²SCAN+rVV10", "program": "our DFT code", "energy_above_hull_meV_per_atom": 1, "magnetic_order": "none"}, "notes_on_the_results": {"notes": ["Without the coupling, neither edge is a threefold level that lies clear of the other bands, so no split-off energy is given.", "The remaining notes are on the crystal's structure and ground state.", "Only estimates put some other structures of this formula higher, so one may still be lower. They rest on stored DFT results in our DFT code's r²SCAN and VASP's r²SCAN+rVV10, shifted by a fit to the scale of our DFT code's r²SCAN+rVV10. Only the shift depends on structures that a learned potential relaxed."]}, "run_times": {"this_property": ["Our DFT code, r²SCAN single point (36 atoms, 12 k-points): 29 s on 4 vCPUs (Intel Xeon).", "Our DFT code, r²SCAN single point (36 atoms, 54 k-points): 12 s on 16 vCPUs (AMD EPYC).", "Our DFT code, r²SCAN single point with band energies, 3 runs (36 atoms, 12 k-points): from 41 s (bands at 46 k-points) to 63 s (bands at 38 k-points) on 16 vCPUs (Intel Xeon), summing to 2.5 min.", "Our DFT code, r²SCAN+SOC single point with band energies (36 atoms, 12 k-points, with a search for the band edges over many further k-points): 91 s on 16 vCPUs (Intel Xeon).", "Together these used 69 vCPU-minutes."]}}